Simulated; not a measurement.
{"formula": "Ti4VIn3", "space_group": "P4/mmm", "property": "orbital make-up of the electronic states", "method": {"name": "r²SCAN, with Löwdin's projections of the states", "program": "our DFT code", "known_error": "In our tests on 61 crystals, our DFT code and VASP agreed within 0.05 eV on a centre and 1 point on a share nine times in ten, but another choice of orbitals often changes a share by 10 to 60% of itself, and typically moves a centre by 0.1 eV, or by 0.3 for an early metal's d and 0.7 for a metal's p."}, "notes": ["Our DFT code projects the states on free atoms' orbitals, made orthogonal by Löwdin's method, and our own script averages over energy, so counts and shares are approximate.", "A shell's centre is the mean energy of the middle 80% of its filled states, over all its element's atoms, and its marks are the means around their 10% and 90% points. Its count includes its share of the bonds, so a formally empty shell has one too.", "Energies are from the Fermi level, and states are counted down to −17 eV. A shell may have gaps between its marks, so its centre is a mean and needn't be a level. Weight in a distant band can pull a mark far out, and the centre too.", "Densities of states are of both spins, and are converged to about 5%, except beside narrow peaks and in dips. Those at the Fermi level are averaged over about 0.1 eV, so beside a steep edge they take in its tail.", "The rest of the states lies in shells that aren't named, such as most elements' outer s, or in no orbital, as between the atoms. Most metals' empty p shells aren't projected on, so their neighbours' counts and shares take in part of that weight.", "These states are calculated without spin–orbit coupling, which would split In 5p.", "The remaining notes are on the crystal's structure and ground state.", "r²SCAN can give a metal moments that are too large, or that the real one lacks, and can choose the wrong order."], "caution": "The crystal's structure or ground state is in some doubt; see the notes after the results.", "values": {"filled_shells": {"Ti 3d": {"electrons_per_atom": 2.9, "centre_eV": -1.34, "lower_mark_eV": -3.6, "upper_mark_eV": -0.3}, "V 3d": {"electrons_per_atom": 4.0, "centre_eV": -1.17, "lower_mark_eV": -2.5, "upper_mark_eV": -0.3}, "In 5s": {"electrons_per_atom": 1.1, "centre_eV": -6.31, "lower_mark_eV": -8.7, "upper_mark_eV": -3.1}, "In 5p": {"electrons_per_atom": 2.5, "centre_eV": -3.07, "lower_mark_eV": -6.9, "upper_mark_eV": -1.0}}, "states_at_the_fermi_level_per_eV_per_atom": 0.65, "mean_states_per_eV_per_atom_in_ranges_from_the_fermi_level": {"−1.5 to 0 eV": 0.98, "−0.3 to 0 eV": 0.73, "0 to 0.3 eV": 0.74, "0 to 1.5 eV": 1.12}, "shares_at_the_fermi_level_percent": {"Ti 3d": 74, "V 3d": 13, "In 5p": 8, "In 5s": 1, "the rest": 4}, "states_at_the_fermi_level_per_eV_per_atom_of_its_element": {"Ti 3d": 0.96, "V 3d": 0.67, "In 5s": 0.009, "In 5p": 0.14}}, "structure": {"cell": {"a": 3.151, "c": 14.565}, "sites": [["Ti", "2g", 0, 0, 0.0979], ["Ti", "2g", 0, 0, 0.3648], ["V", "1c", 0.5, 0.5, 0], ["In", "1d", 0.5, 0.5, 0.5], ["In", "2h", 0.5, 0.5, 0.2317]], "relaxed_in": "r²SCAN", "starting_structure": "a calculated one from the Alexandria database"}, "ground_state": {"method": "r²SCAN", "program": "our DFT code", "energy_above_hull_meV_per_atom": 35, "magnetic_order": "ferrimagnetic", "kind_of_order_is_decided_in_this_method": false}, "notes_on_the_results": {"notes": ["Within 1.5 eV of the Fermi level the density of states, per eV and atom and averaged over about 0.1 eV, is highest (1.87) at the upper end of that range. Within 1.5 eV of the Fermi level it is lowest (0.65) at the Fermi level.", "The remaining notes are on the crystal's structure and ground state.", "In its magnetic order, a distortion strains the crystal by up to 0.4%, which is averaged out in the structure that is given."]}, "run_times": {"this_property": ["Our DFT code, r²SCAN single point with density of states (32 atoms, 396 k-points, 2,541-point k-mesh for the density of states, spin-polarised): 32 min on 16 vCPUs (AMD EPYC).", "Our DFT code, r²SCAN single point with density of states (32 atoms, 1,377 k-points, 2,541-point k-mesh for the density of states, spin-polarised): 29 min on 32 vCPUs (AMD EPYC).", "Together these used 24 vCPU-hours."]}}